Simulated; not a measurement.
{"formula": "TiGe2O6", "space_group": "C2/c", "property": "lattice thermal conductivity", "of": {"temperature_K": 300}, "method": {"name": "the phonons' Boltzmann equation with three-phonon, four-phonon and isotope scattering, and wave-like tunnelling between branches, on forces from r²SCAN", "program": "The DFT code, phono3py 4.13 and FourPhonon 1.3, with our own scripts for the force constants", "known_error": "In our test of r²SCAN near 300 K on 44 crystals that are bonded in three dimensions, it lay typically 13% above single crystals' measured values and 50% above polycrystals', and one in ten was off by a factor of 2."}, "notes": ["The crystal is taken as perfectly ordered, and any mixing of its elements on one kind of site, as in a solid solution, would usually lower the conductivity, and greatly if their masses differ widely.", "The conductivity is a mean over directions, for the perfect lattice as it is at 0 K, whether or not that survives to this temperature.", "The force constants were fitted to the forces in 78 randomly displaced supercells, with Born charges found by perturbation theory with r²SCAN.", "The strongest bonds set the cubic forces' share, which says little of a loosely held atom.", "The carriers' medians are weighted by the heat that each mode carries, and that of the free path needn't be the product of the other two. These medians follow whichever modes still carry the heat, so more scattering can raise them.", "Branches are counted from the lowest at each wavevector.", "The phonons' mesh has 350 wavevectors, and a listed mode's share of the heat is that of all its equivalent wavevectors together. The modes nearest Γ also stand for the longer waves that the mesh misses, so their shares, and those of the lowest frequencies, depend on the mesh. The four-phonon rates are sampled at random, so the lifetime and share of a mode that is scattered mostly that way can be far off.", "Tunnelling between branches is in the conductivity, and is left out of the shares of the heat and of the medians.", "The grains' walls are taken to scatter every phonon. The values by axis within one grain have the bulk crystal's tunnelling.", "An element's sites are numbered in the order in which the structure lists them.", "Wavevectors q are in the reciprocal axes of the conventional cell.", "The remaining notes are on the crystal's structure and ground state.", "In a wide-gap oxide of Ti, V, Nb, Ta, Mo or W, the gap in r²SCAN is typically 0 to 15% below the measured edge of absorption, by our tests."], "caution": "The crystal's structure or ground state is in some doubt; see the notes after the results.", "structure": {"cell": {"a": 9.969, "b": 8.89, "c": 5.554, "beta": 109.84}, "sites": [["Ti", "4e", 0, 0.1019, 0.25], ["Ge", "8f", 0.2049, 0.4139, 0.2572], ["O", "8f", 0.1075, 0.0681, 0.6251], ["O", "8f", 0.1346, 0.5232, 0.4444], ["O", "8f", 0.1418, 0.23, 0.2448]], "relaxed_in": "r²SCAN", "starting_structure": "a calculated one from the Materials Project"}, "values": {"conductivity_W_per_m_K": 3.3, "conductivity_by_axis_W_per_m_K": {"a": 2.6, "b": 2.7, "c": 4.8}, "principal_conductivities_W_per_m_K": [2.5, 2.7, 4.8], "isotopically_pure_conductivity_W_per_m_K": 3.3, "conductivity_in_100_nm_grains_W_per_m_K": 2.8, "conductivity_by_axis_within_one_100_nm_grain_W_per_m_K": {"a": 2.2, "b": 2.3, "c": 4.1}, "frequency_below_which_heat_is_carried_in_100_nm_grains_cm-1": {"50%": 95, "90%": 303}, "percent_of_heat_by_the_lowest_three_branches_in_100_nm_grains": 45, "lattice_thermal_diffusivity_mm2_per_s": 1.5, "isochoric_heat_capacity_MJ_per_m3_K": 2.28, "heat_carriers": {"median_free_path_nm": 6.2, "median_speed_km_per_s": 2.8, "median_lifetime_ps": 2.6, "percent_of_heat_capacity_that_carries_half_the_heat": 3.1}, "frequency_below_which_heat_is_carried_cm-1": {"50%": 77, "90%": 262}, "percent_of_heat_by_frequency_cm-1": {"0 to 50": 33, "50 to 100": 27, "100 to 150": 12, "150 to 200": 12, "200 to 250": 6, "250 to 300": 2, "300 to 350": 1, "350 to 400": 2, "400 to 450": 1, "over 450": 5}, "percent_of_heat_by_branch": {"1": 18, "2": 27, "3": 8, "4": 5, "5": 5, "6": 4, "7 to 54": 32}, "modes_that_carry_the_most_heat": [{"branch": 1, "at": "q = (0, 0, 1/7)", "equivalent_wavevectors": 2, "frequency_cm-1": 31, "speed_km_per_s": 3.4, "lifetime_ps": 41, "percent_of_heat": 3.4}, {"branch": 2, "at": "q = (0, 1/5, 1/7)", "equivalent_wavevectors": 4, "frequency_cm-1": 43, "speed_km_per_s": 3.6, "lifetime_ps": 20, "percent_of_heat": 3.0}, {"branch": 2, "at": "q = (1/5, 0, 0)", "equivalent_wavevectors": 2, "frequency_cm-1": 25, "speed_km_per_s": 3.3, "lifetime_ps": 44, "percent_of_heat": 2.7}, {"branch": 2, "at": "q = (0, 0, 1/7)", "equivalent_wavevectors": 2, "frequency_cm-1": 32, "speed_km_per_s": 3.4, "lifetime_ps": 30, "percent_of_heat": 2.6}, {"branch": 2, "at": "q = (0, 1/5, 0)", "equivalent_wavevectors": 2, "frequency_cm-1": 28, "speed_km_per_s": 3.4, "lifetime_ps": 29, "percent_of_heat": 2.2}, {"branch": 2, "at": "q = (1/5, 1/5, −1/7)", "equivalent_wavevectors": 4, "frequency_cm-1": 42, "speed_km_per_s": 3.3, "lifetime_ps": 15, "percent_of_heat": 1.9}, {"branch": 3, "at": "q = (0, 1/5, 0)", "equivalent_wavevectors": 2, "frequency_cm-1": 44, "speed_km_per_s": 5.4, "lifetime_ps": 10, "percent_of_heat": 1.9}, {"branch": 2, "at": "q = (1/5, 0, −1/7)", "equivalent_wavevectors": 2, "frequency_cm-1": 33, "speed_km_per_s": 3.6, "lifetime_ps": 18, "percent_of_heat": 1.7}], "heat_capacity_weighted_anharmonic_linewidth_percent_of_frequency": 2.7, "cubic_forces_at_classical_thermal_displacements_percent_of_harmonic": 15, "four_phonon_percent_of_heat_carrying_phonons_scattering": 29, "tunnelling_percent_of_conductivity": 14}, "ground_state": {"method": "r²SCAN", "program": "dft", "energy_above_hull_meV_per_atom": 51, "magnetic_order": "none"}, "notes_on_the_results": {"notes": ["The direction of the lowest principal value lies 5° from the normal to b and c.", "The conductivity would be 52% higher without four-phonon scattering, and 2% lower in the relaxation-time approximation.", "Our own correction for the longest sound waves, which phono3py's mesh samples poorly, gives 10% of the conductivity.", "Tunnelling isn't calculated again for the mean values without four-phonon scattering, with one isotope of each element and in grains, but is held at 0.46 W/(m K).", "By the fitted force constants, the lowest optical mode at Γ is 63 cm⁻¹, moving the atoms mostly along b, with 59% of its kinetic energy on Ge and 38% on O (24% on O3 and 13% on O2); and the lowest mode of the waves that double the cell, at the zone-boundary point q = (1, 0, 0), is 19 cm⁻¹, with 53% of its kinetic energy on O (29% on O3 and 20% on O2) and 47% on Ge. Under 40 cm⁻¹ the fit can be off by tens of cm⁻¹, and can hide a weak instability.", "A separate calculation of its harmonic spectrum, by frozen waves, found no imaginary mode at its own wavevectors.", "The remaining notes are on the crystal's structure and ground state.", "The crystal's relaxation moved far from the starting structure."]}, "run_times": {"this_property": ["Drawing of randomly displaced supercells: 2 s on 4 vCPUs (AMD EPYC).", "r²SCAN single point, 74 runs: from 6 s (54 atoms, 2×2×2 k-mesh) to 46 s (90 atoms, 2×2×2 k-mesh) on 16 vCPUs (AMD EPYC), summing to 19 min.", "r²SCAN single point, 8 runs: from 21 s (54 atoms, 6 k-points) to 32 s (90 atoms, 2 k-points) on 4 vCPUs (AMD EPYC), summing to 3.7 min.", "r²SCAN DFPT permittivity and Born charges with their ground state (18 atoms, 36 k-points, further k-points of its own for the field's response): 47 s on 4 vCPUs (Intel Xeon 6975P-C).", "phono3py and FourPhonon, phonon Boltzmann transport with three-phonon scattering and randomly sampled four-phonon processes, after a fit of force constants to given forces (18 atoms, 350 three-phonon q-points): 3.7 min on 16 vCPUs (Intel Xeon).", "Together these used 6.3 vCPU-hours."]}}